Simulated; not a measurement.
{"title": "Selective deposition: MoCl₅ [molybdenum pentachloride] on a layer of the inhibitor SiMe₂Cl₂ [dichlorodimethylsilane] on bare W(110)", "layer": {"each_molecule_binds_by": "SiMe₂Cl₂ → SiC₂H₆* + 2 Cl*", "molecules_in_the_full_cell": 3, "molecules_per_nm2": 2.0, "note": "The layer is taken as given here, whether or not it would form and last at a process's temperature."}, "notation": "A star marks what is bound to the surface, and an inhibitor's group is written as its formula in square brackets.", "series": [{"series": "Selective deposition: MoCl₅ [molybdenum pentachloride] on a layer of SiMe₂Cl₂ [dichlorodimethylsilane] on each surface", "what_changes": "the surface"}, {"series": "Selective deposition: each precursor on a layer of SiMe₂Cl₂ [dichlorodimethylsilane] on bare W(110)", "what_changes": "the precursor"}, {"series": "Selective deposition: MoCl₅ [molybdenum pentachloride] on a layer of each inhibitor on bare W(110)", "what_changes": "the inhibitor"}], "method": {"slab": "The slab was cut from the bulk crystal, with 4 atomic layers. The lowest 2 are held at the bulk's places. Its pattern was then repeated in a wider cell. Learned potentials proposed the layer's packing. For this record DFT relaxed all but the 42 held atoms of the slab's 117 (W₈₄Si₃C₆H₁₈Cl₆), in a periodic cell of 12.94 by 12.94 Å at 118° (1.48 nm²) that is 27.5 Å high. Those atoms and that height are the full layer's.", "dft": "Plane-wave PAW DFT, with a cutoff of 510 eV (around which the plane waves fade out), a 2×2 mesh of k-points shifted from Γ by 0.5 and 0.5 of a step, Gaussian smearing of 0.2 eV and a dipole correction. Each gas is one molecule in a box, at the same cutoff. Structures were converged on r²SCAN+rVV10's own forces, to 0.05 eV/Å, or at worst 0.1, unless a doubt says otherwise, by our optimiser, in which a learned potential only chooses the next point. Each energy is then a single point with a search for lower electronic states, magnetic ones included. The values in optB88-vdW and rev-vdW-DF2 are such single points on r²SCAN+rVV10's structures, and not those methods' own minima or saddles.", "search": "The structures were proposed by the potential PET-MAD (PET-MAD-S 1.6, learned from r²SCAN without spin), with D3(BJ) added. For binding, the whole precursor was dropped on the layer from up to 32 starts, and the lowest were briefly annealed with the layer. A reaction's own start counts as bound too, unless the potential's way in to it has a hump that would hinder it. A lower start behind such a hump is noted, or listed as a reaction if it binds by over 1.8 eV. Each search's energies count from the lowest, in DFT, of a few forms of the layer alone, among them any lower one that it had itself made. These reactions were searched, unless a note says otherwise: the sort that is fastest on the clean face and up to two others, at the roomiest places that the layer leaves, and the likeliest of a few sorts of attack on the inhibitor. For each, the precursor was lowered into the layer from up to 32 starts, held with its bonds half made, and annealed. The lowest structures were climbed to saddles, or scanned along those bonds. Where the top was low, the precursor was also drawn back out by stages, to look for a higher point on its way in. DFT then converged the best path's top and its products, but didn't follow the path between them. A saddle has a negative curvature in DFT along the reacting bonds, and may have soft unstable motions besides. Where none was reached, the top is a structure that springs held, without the springs' energy, which can lie above or below the true saddle. Where the way in has a top too, the values are for the one whose free energy at 500 K is estimated to be higher, and each rate takes whichever is higher by its own method and temperature. A second learned potential also annealed some of the best structures, and its structure is used where DFT found that clearly lower. A lower pose or path, or another reaction altogether, may exist.", "warnings": "The optimiser's points go through the program's interface for dynamics, which can warn of a trajectory's energy whenever the search jumps to an unrelated structure. A real change of electronic state at a given structure shows against its single point, and is then listed as a doubt.", "states": "All of these are r²SCAN+rVV10's, unless a key names another method. An atom's number is its place in the cell, and a bonded neighbour is any atom within about 1.3 times the sum of the covalent radii, which at a saddle can be a mere contact. Energies count from the surface before the step, with any arriving gas far away. Atoms' moments are Hirshfeld's. The dipole is the whole cell's, and is positive where its positive end is on top. The room above a site is the mean distance to the inhibitors' nearest heavy atom from points 1.5, 3 and 4.5 Å above it, each counted up to 6 Å. Positions are those of the precursor and the atoms that hold it, with the vacuum along +z.", "rates": "Rates are by transition-state theory, from each named method's energies on r²SCAN+rVV10's structures, with a value for each temperature. The spread is the range of the methods' logarithms. rev-vdW-DF2 and optB88-vdW are close kin, so their agreement shows little. Gases are ideal, with their translation, rigid rotation, symmetry number and spin. Vibrations from the clean face are r²SCAN+rVV10's harmonic ones for the same sort of state without the inhibitor, so they leave out any entropy that crowding takes. Estimated vibrations come from a rule of ours, which turns a gas's rigid motions into soft vibrations and is fitted to calculated ones, so their prefactors are only typical ones. On 919 calculated states, most of them outside that fit, it misses the free energy's thermal part by 12% on average (about 13-fold in a rate at 280 °C), and by far more with bulky ligands, so it's shifted to match a like calculated state where there is one. Every site is taken to cover 0.2 nm², to match the calculated one, to ignore its neighbours and to trap each molecule that strikes it while it's empty. Desorption follows from that by detailed balance. “At once” marks a constant over kT/h, about 10¹³ s⁻¹, where this theory fails and no spread is given. A reaction's rate is how fast an unreacted site is converted for good, if that were its only reaction. A product can fall back until its by-product leaves, or until a further step uses it up, which is assumed to take a second. Only the time that a site spends unreacted is counted, so a rate can exceed that step's. The rate includes the wait for a molecule, so it can't exceed the collisions, and methods that all reach that limit may still differ on the barrier. Tunnelling, other conformers and a weakly bound molecule's free gliding are left out, so the spread isn't the whole error. These are single steps on an ideal face, and not rates of growth."}, "known_errors": ["This method's transition states missed our check against measurements: r²SCAN+rVV10 put 18 of 19, mostly of small molecules on silicon and metals, lower against the gas than experiments do, and was off by 0.38 eV on average (76% of their mean size, or 3.7 decades in a rate at 250 °C), and rev-vdW-DF2 by 0.30 eV (59%). A second check judged r²SCAN+rVV10's mean errors by pass marks that we fixed beforehand. Its measurements are mostly of small molecules, and its desorptions mostly of weakly bound ones, near 200 K. The 55 free-energy barriers to desorption from metals were 22% off, mostly too high, which passes, but is no better than guessing one value for all (rev-vdW-DF2 was 30% off, mostly too low, and misses). Without Au and Ag r²SCAN+rVV10's error is 32%, which would miss. The 31 on bare oxides and graphite were 18% off, which passes (rev-vdW-DF2 was 29% off, and misses). The 20 prefactors of desorption were 1.5 decades off, mostly too high, which only just passes, but is no better than guessing one value for all. The 16 free-energy barriers to a first reaction on metals were 26% off, mostly too low, which misses (rev-vdW-DF2 was 26% off, mostly too low, and misses). The 14 free-energy barriers to a layer's decomposition on metals were 51% off, mostly too high, which misses, and is no better than guessing one value for all (rev-vdW-DF2 was 50% off, and misses). The worst was four times too high, in a perfect layer that left its fragments no free site, and 3 more layers gave no value. The 10 chances that a precursor reacts at a collision were 4.2 decades off, too high in 8, which misses, and is no better than guessing one value for all (rev-vdW-DF2 was 4.0 decades off, too high in 8, and misses). About half of those references are our estimates from the dose that saturates a face, whereas the calculation is for its best site. The 12 chances that H₂ or CH₄ reacts at a collision with a metal were 1.6 decades off, too high in 12, which passes (rev-vdW-DF2 was 1.0 decades off, too high in 10, and passes). The 43 full layers' densities were 27% off, which misses. On metals the outcome was right for 42 of 43 molecules that react on heating, and 18 of 27 that leave whole, which misses. Another 5 of its slowest cases hadn't ended. No rate was checked for a precursor of Mo, Ru or Hf, on a native oxide, or for any precursor on a layer.", "The layer is one packing in a small periodic cell, on an ideal slab, and a missing molecule repeats in every cell. A real layer has a range of gaps, and boundaries and dirt, and can spread aside to make room. A co-reactant can also change it, as by hydrolysing a silane's remaining ligands. So these numbers don't say whether a real film grows. No barrier in a layer has been checked against a measurement.", "Forty cases on layers were searched again, from another seed and with twice the effort. In r²SCAN+rVV10, 76 bound states moved by 0.06 eV on average (5% of the binding), and three were lower by 0.2 to 0.9 eV. 126 reactions' tops moved by 0.15 eV (13% of their mean distance from the gas's level): 12 were lower by 0.2 to 1.3 eV, and 14 higher by 0.2 to 1.0. So the fastest rate at 250 °C moved over a hundredfold on 17 of 75 faces. Both searches share their potentials and their rules for sites, and can miss the same path.", "Outside the rates, energies are electronic ones, extrapolated to no smearing, with no zero-point, thermal or entropy terms and no spin–orbit coupling. They hold for this slab and coverage, and the slab's size wasn't varied for this case.", "These are calculated steps on ideal slabs, and no forecast of whether or where a film grows, even where the methods agree. A rule that we built on such steps called 22 of 50 published cases of selective deposition rightly (44%), where always saying “no selectivity” gets 25."], "on_the_full_layer": {"the_layer_alone": {"room_above_the_roomiest_site_Å": 2.4, "work_function_eV": 4.0, "dipole_e_Å": 0.85}, "binding": {"doubts": ["Some of these results are doubtful; see the notes after them."], "value": {"quantity": "adsorption energy of the whole precursor, which is negative where it binds", "eV": {"r²SCAN+rVV10": -2.79, "optB88-vdW": -2.35, "rev-vdW-DF2": -2.16}, "agreement": "The slab's 3 methods with dispersion agree on the sign, and span 0.63 eV, or 23% of r²SCAN+rVV10's value."}, "held_by": "bonding of its Cl to the face's W and bonding of its Mo to an inhibitor's Cl", "shortest_distances_Å": {"its Mo to an inhibitor's Cl": 2.63, "its Cl to the face's W": 2.45}, "height_of_its_Mo_above_the_undisturbed_layer's_highest_heavy_atom_Å": 0.0, "bader_charge_of_the_bound_molecule_e": -1.25, "notes_on_the_results": {"doubts": ["The search moved inhibitors by up to 1.8 Å across the face, and the energies include that. No barrier to those moves was calculated, so the layer may block more than this shows."]}}, "reactions": [{"sort": "scission of its Mo–Cl bond", "equation": "MoCl₅ → MoCl₄* + Cl*", "outcome": "DFT converged a saddle. That top lies below the bound precursor, so no barrier from there was found.", "doubts": ["Some of these results are doubtful; see the notes after them."], "values": [{"quantity": "energy of the saddle, from the layer and the gas apart", "eV": {"r²SCAN+rVV10": -3.47, "optB88-vdW": -3.07, "rev-vdW-DF2": -3.16}, "agreement": "The slab's 3 methods with dispersion agree on the sign, and span 0.40 eV, or 12% of r²SCAN+rVV10's value."}, {"quantity": "that top less the same reaction's on the clean face, each from its own reactants apart, in its own cell and at its own best site, which needn't be the same one", "eV": {"r²SCAN+rVV10": 3.29, "optB88-vdW": 2.93, "rev-vdW-DF2": 2.97}, "agreement": "The slab's 3 methods with dispersion agree on the sign, and span 0.36 eV, or 11% of r²SCAN+rVV10's value."}, {"quantity": "reaction energy with all the products on the surface, from the layer and the gas apart", "eV": {"r²SCAN+rVV10": -4.16, "optB88-vdW": -3.6, "rev-vdW-DF2": -3.78}, "agreement": "The slab's 3 methods with dispersion agree on the sign, and span 0.56 eV, or 13% of r²SCAN+rVV10's value."}], "states": [{"state": "the reaction's top", "energy_eV": -3.47, "lengths_Å": {"Mo118–Cl121": 2.72, "Mo118–W80": 2.8, "Cl121–W75": 2.46}, "height_of_its_Mo_above_the_undisturbed_layer's_highest_heavy_atom_Å": -1.7, "bonded_neighbours_Å": {"W75": "Cl121 2.46, 10 W at 2.64 to 3.18, Mo118 2.81", "W80": "Cl122 2.46, 10 W at 2.64 to 3.30, Mo118 2.80", "Mo118": "Cl122 2.37, Cl119 2.41, Cl123 2.44, Cl120 2.45, Cl121 2.72, W76 2.69, W80 2.80, W75 2.81, W81 3.31", "Cl121": "W75 2.46, W71 2.82, Mo118 2.72"}, "bader_charges_e": {"W75": 0.23, "W80": 0.23, "Mo118": 1.12, "Cl121": -0.59}, "moments_muB": {"cell": 0.68, "W75": -0.04, "W80": -0.03, "Mo118": 0.76, "Cl121": 0.0}, "work_function_eV": 4.73, "dipole_e_Å": 0.26}, {"state": "the products on the surface", "energy_eV": -4.16, "lengths_Å": {"Mo118–Cl121": 4.25, "Mo118–W80": 2.58, "Cl121–W75": 3.49}, "height_of_its_Mo_above_the_undisturbed_layer's_highest_heavy_atom_Å": -1.8, "bonded_neighbours_Å": {"W75": "Cl117 2.60, 10 W at 2.66 to 3.21, Mo118 2.82", "W80": "Cl122 2.49, Mo118 2.58, 10 W at 2.65 to 3.27", "Mo118": "Cl119 2.39, Cl120 2.43, Cl123 2.46, Cl122 2.47, Cl117 2.79, W80 2.58, W76 2.77, W75 2.82, W81 3.18", "Cl121": "W71 2.35"}, "bader_charges_e": {"W75": 0.24, "W80": 0.16, "Mo118": 1.03, "Cl121": -0.57}, "moments_muB": {"cell": 0.35, "W75": -0.02, "W80": -0.04, "Mo118": 0.36, "Cl121": 0.0}, "work_function_eV": 4.64, "dipole_e_Å": 0.34}], "positions_Å": {"the reaction's top": "W71 1.97 9.34 12.69; W72 1.74 12.02 12.58; W75 4.48 10.41 12.56; W76 4.19 13.14 12.64; W80 7.00 11.42 12.71; W81 6.68 14.12 12.78; Mo118 5.23 11.93 14.81; Cl119 4.91 11.71 17.18; Cl120 6.40 14.04 15.23; Cl121 3.82 9.61 14.79; Cl122 7.36 10.93 15.09; Cl123 2.86 12.53 14.72"}, "notes_on_the_results": {"doubts": ["Its saddle wasn't followed down to the reactants and the products.", "The search moved inhibitors by up to 4.1 Å across the face, and the energies include that. No barrier to those moves was calculated, so the layer may block more than this shows."]}}, {"sort": "the reaction of a pose as DFT relaxed it", "equation": "MoCl₅ → its products* (Mo–Cl parted)", "outcome": "A pose that the learned potential had reached from the gas, with springs keeping the precursor whole, reacted as DFT relaxed it. No barrier before that pose was searched for.", "values": [{"quantity": "reaction energy with all the products on the surface, from the layer and the gas apart", "eV": {"r²SCAN+rVV10": -2.27, "optB88-vdW": -1.99, "rev-vdW-DF2": -1.8}, "agreement": "The slab's 3 methods with dispersion agree on the sign, and span 0.47 eV, or 21% of r²SCAN+rVV10's value."}], "states": [{"state": "the products on the surface", "energy_eV": -2.27, "height_of_its_Mo_above_the_undisturbed_layer's_highest_heavy_atom_Å": 1.2, "bonded_neighbours_Å": {"Mo118": "Cl122 2.25, Cl119 2.26, Cl123 2.26, Cl120 2.26, Cl121 2.80"}, "bader_charges_e": {"Mo118": 1.84}, "moments_muB": {"cell": 2.0, "Mo118": 1.58}, "work_function_eV": 4.81, "dipole_e_Å": 0.2}]}], "not_searched": ["No further reaction was searched, since in the learned potential the precursor reacts freely with the face itself."], "rates": {"celsius": [250, 400, 550], "gas_pressure_Pa": 10, "log10_collisions_with_a_site_per_second": [4.1, 4.1, 4.0], "the_whole_molecule": {"vibrations": "estimated", "entropy_of_adsorption_J_per_mol_K_at_400_C_and_1_bar": -207, "desorption": {"log10_prefactor_per_second_at_400_C": 18.7, "arrhenius_activation_energy_eV_at_400_C": {"r²SCAN+rVV10": 2.71, "rev-vdW-DF2": 2.08, "optB88-vdW": 2.27}, "log10_rate_constant_per_second": {"r²SCAN+rVV10": [-7.4, -1.6, 2.1], "rev-vdW-DF2": [-1.4, 3.1, 5.9], "optB88-vdW": [-3.2, 1.7, 4.8], "spread": [6.0, 4.7, 3.8]}}, "log10_share_of_sites_taken_if_it_did_not_react": {"r²SCAN+rVV10": [0.0, 0.0, 0.0], "rev-vdW-DF2": [0.0, 0.0, -1.9], "optB88-vdW": [0.0, 0.0, -0.8], "spread": [0.0, 0.0, 1.9]}}, "reactions": [{"equation": "MoCl₅ → MoCl₄* + Cl*", "vibrations": "from the clean face and estimated", "over_its_transition_state_from_the_bound_molecule": {"log10_rate_constant_per_second": {"r²SCAN+rVV10": ["at once", "at once", "at once"], "rev-vdW-DF2": ["at once", "at once", "at once"], "optB88-vdW": ["at once", "at once", "at once"]}}, "log10_reverse_rate_constant_per_second": {"r²SCAN+rVV10": [5.6, 7.1, 8.0], "rev-vdW-DF2": [6.3, 7.6, 8.4], "optB88-vdW": [7.1, 8.2, 9.0], "spread": [1.5, 1.1, 1.0]}, "log10_chance_that_a_colliding_molecule_reacts_before_it_leaves": {"r²SCAN+rVV10": [0.0, 0.0, 0.0], "rev-vdW-DF2": [0.0, 0.0, 0.0], "optB88-vdW": [0.0, 0.0, 0.0], "spread": [0.0, 0.0, 0.0]}, "log10_rate_per_site_per_second_if_it_were_the_only_reaction": {"r²SCAN+rVV10": [4.1, 4.1, 4.0], "rev-vdW-DF2": [4.1, 4.1, 4.0], "optB88-vdW": [4.1, 4.1, 4.0], "spread": [0.0, 0.0, 0.0]}}, {"equation": "MoCl₅ → its products* (Mo–Cl parted)", "note": "No barrier was found on the path to its product. By r²SCAN+rVV10 at 250 °C its product mostly falls back, so its rate rests on the assumed further step, and would be higher if that is quicker.", "vibrations": "estimated", "log10_rate_per_site_per_second_if_it_were_the_only_reaction": {"r²SCAN+rVV10": [-4.6, -3.4, -2.6], "rev-vdW-DF2": [-3.1, -2.3, -3.5], "optB88-vdW": [-3.1, -2.2, -2.4], "spread": [1.5, 1.2, 1.1]}}]}}, "on_the_layer_with_one_molecule_missing": {"the_layer_alone": {"room_above_the_roomiest_site_Å": 3.6, "work_function_eV": 4.11, "dipole_e_Å": 0.76}, "binding": {"doubts": ["Some of these results are doubtful; see the notes after them."], "value": {"quantity": "adsorption energy of the whole precursor, which is negative where it binds", "eV": {"r²SCAN+rVV10": -6.65, "optB88-vdW": -6.06, "rev-vdW-DF2": -6.11}, "agreement": "The slab's 3 methods with dispersion agree on the sign, and span 0.59 eV, or 9% of r²SCAN+rVV10's value."}, "held_by": "bonding of its Mo to the face's W and bonding of its Cl to the face's W", "shortest_distances_Å": {"its Cl to the face's W": 2.44, "its Mo to the face's W": 2.62}, "height_of_its_Mo_above_the_undisturbed_layer's_highest_heavy_atom_Å": -1.4, "bader_charge_of_the_bound_molecule_e": -1.72, "notes_on_the_results": {"doubts": ["The search moved inhibitors by up to 3.2 Å across the face, and the energies include that. No barrier to those moves was calculated, so the layer may block more than this shows."]}}, "reactions": [{"sort": "scission of its Mo–Cl bond", "equation": "MoCl₅ → MoCl₄* + Cl*"}, {"sort": "the reaction of a pose as DFT relaxed it", "equation": "MoCl₅ → its products* (Mo–Cl parted)", "outcome": "A pose that the learned potential had reached from the gas, with springs keeping the precursor whole, reacted as DFT relaxed it. No barrier before that pose was searched for.", "doubts": ["Some of these results are doubtful; see the notes after them."], "values": [{"quantity": "reaction energy with all the products on the surface, from the layer and the gas apart", "eV": {"r²SCAN+rVV10": -6.54, "optB88-vdW": -5.83, "rev-vdW-DF2": -5.96}, "agreement": "The slab's 3 methods with dispersion agree on the sign, and span 0.71 eV, or 11% of r²SCAN+rVV10's value."}], "states": [{"state": "the products on the surface", "energy_eV": -6.54, "height_of_its_Mo_above_the_undisturbed_layer's_highest_heavy_atom_Å": -1.4, "bonded_neighbours_Å": {"Mo107": "Cl111 2.37, Cl108 2.38, Cl109 2.45, Cl110 2.48, Cl112 2.77, W65 2.62, W69 2.94, W70 2.99, W64 3.17"}, "bader_charges_e": {"Mo107": 1.18}, "moments_muB": {"cell": 0.87, "Mo107": 0.91}, "work_function_eV": 4.71, "dipole_e_Å": 0.28}], "positions_Å": {"the products on the surface": "W64 2.40 3.94 12.78; W65 2.08 6.57 12.62; W66 -0.64 8.14 12.70; W69 4.90 4.92 12.75; W70 4.61 7.63 12.67; W71 1.95 9.31 12.57; Mo107 3.30 6.13 14.89; Cl108 2.83 6.46 17.20; Cl109 2.27 3.94 15.23; Cl110 4.63 8.21 15.06; Cl111 5.39 5.04 15.15; Cl112 1.30 8.03 14.64"}, "notes_on_the_results": {"doubts": ["The search moved inhibitors by up to 2.6 Å across the face, and the energies include that. No barrier to those moves was calculated, so the layer may block more than this shows."]}}], "not_searched": ["No further reaction was searched, since in the learned potential the precursor reacts freely with the face itself."], "note_on_the_rates": "The bound precursor hardly leaves at these temperatures, so its metal is taken up however slowly it then reacts.", "rates": {"celsius": [250, 400, 550], "gas_pressure_Pa": 10, "log10_collisions_with_a_site_per_second": [4.1, 4.1, 4.0], "the_whole_molecule": {"vibrations": "estimated", "entropy_of_adsorption_J_per_mol_K_at_400_C_and_1_bar": -207, "desorption": {"log10_prefactor_per_second_at_400_C": 18.7, "arrhenius_activation_energy_eV_at_400_C": {"r²SCAN+rVV10": 6.56, "rev-vdW-DF2": 6.03, "optB88-vdW": 5.98}, "log10_rate_constant_per_second": {"r²SCAN+rVV10": [-44.6, -30.5, -21.5], "rev-vdW-DF2": [-39.4, -26.5, -18.2], "optB88-vdW": [-38.9, -26.1, -17.9], "spread": [5.7, 4.4, 3.6]}}, "log10_share_of_sites_taken_if_it_did_not_react": {"r²SCAN+rVV10": [0.0, 0.0, 0.0], "rev-vdW-DF2": [0.0, 0.0, 0.0], "optB88-vdW": [0.0, 0.0, 0.0], "spread": [0.0, 0.0, 0.0]}}, "reactions": [{"equation": "MoCl₅ → MoCl₄* + Cl*"}, {"equation": "MoCl₅ → its products* (Mo–Cl parted)", "note": "No barrier was found on the path to its product. By r²SCAN+rVV10 at 250 °C its product mostly falls back, so its rate rests on the assumed further step, and would be higher if that is quicker.", "vibrations": "estimated", "log10_rate_of_first_reaching_its_product_per_site_per_second": {"r²SCAN+rVV10": [4.1, 4.1, 4.0], "rev-vdW-DF2": [4.1, 4.1, 4.0], "optB88-vdW": [4.1, 4.1, 4.0], "spread": [0.0, 0.0, 0.0]}, "log10_rate_per_site_per_second_if_it_were_the_only_reaction": {"r²SCAN+rVV10": [-0.6, -0.2, 0.0], "rev-vdW-DF2": [-1.0, -0.6, -0.3], "optB88-vdW": [-1.7, -1.1, -0.7], "spread": [1.1, 0.9, 0.7]}}]}}, "run_times": ["annealing of the layer with the learned potential PET-MAD and D3(BJ), 2 runs (106 to 117 atoms): 316 to 333 s each on 16 vCPUs (AMD EPYC).", "search for the precursor's poses on the layer with the learned potential PET-MAD and D3(BJ), 2 runs (112 to 123 atoms): 633 to 798 s each on 16 vCPUs (AMD EPYC, Intel Xeon).", "search for the precursor's reaction in the layer with the learned potential PET-MAD and D3(BJ), 2 runs (112 to 123 atoms): 1,415 to 1,802 s each on 16 vCPUs (AMD EPYC).", "r²SCAN+rVV10 relaxation of a molecule in the DFT code, with the learned potential PET-MAD choosing the steps (6 atoms): 102 s on 8 vCPUs (AMD EPYC).", "r²SCAN+rVV10 single point of a molecule in the DFT code, with a search for lower electronic states (6 atoms): 49 s on 8 vCPUs (AMD EPYC).", "r²SCAN+rVV10 relaxation, with the learned potential PET-MAD choosing the steps, 9 runs (112 to 123 atoms): 361 to 1,843 s each on 32 vCPUs (AMD EPYC, Intel Xeon).", "anneals by molecular dynamics, and relaxations with a learned potential, and not DFT, 4 runs (112 to 123 atoms): 134 to 160 s each on one shared H100.", "r²SCAN+rVV10 single point, with a search for lower electronic states, 8 runs (112 to 123 atoms): 316 to 1,382 s each on 32 vCPUs (AMD EPYC, Intel Xeon).", "r²SCAN+rVV10 relaxation, with the learned potential PET-MAD choosing the steps, 2 runs (106 to 117 atoms): 69 to 216 s each on 16 vCPUs (AMD EPYC, Intel Xeon).", "r²SCAN+rVV10 single point, with a search for lower electronic states, 2 runs (106 to 117 atoms): 790 to 988 s each on 16 vCPUs (AMD EPYC).", "r²SCAN+rVV10 search for a saddle in the DFT code, with the learned potential PET-MAD choosing the steps, 3 runs (112 to 123 atoms): 1,539 to 4,274 s each on 32 vCPUs (AMD EPYC, Intel Xeon).", "rev-vdW-DF2 single point, with a search for lower electronic states, 2 runs (106 to 117 atoms): 1,470 to 2,227 s each on 16 vCPUs (Intel Xeon).", "optB88-vdW single point, with a search for lower electronic states, 2 runs (106 to 117 atoms): 586 to 1,180 s each on 16 vCPUs (AMD EPYC, Intel Xeon).", "rev-vdW-DF2 single point of a molecule in the DFT code, with a search for lower electronic states (6 atoms): 35 s on 8 vCPUs (AMD EPYC).", "optB88-vdW single point of a molecule in the DFT code, with a search for lower electronic states (6 atoms): 52 s on 8 vCPUs (AMD EPYC).", "rev-vdW-DF2 single point, with a search for lower electronic states, 8 runs (112 to 123 atoms): 274 to 881 s each on 32 vCPUs (AMD EPYC, Intel Xeon).", "optB88-vdW single point, with a search for lower electronic states, 8 runs (112 to 123 atoms): 181 to 956 s each on 32 vCPUs (AMD EPYC, Intel Xeon)."]}